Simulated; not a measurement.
{"formula": "TbHoSi2O7", "space_group": "C2", "property": "effective masses", "method": {"name": "r²SCAN without spin–orbit coupling or phonons, as the bare bands' conductivity masses, averaged over each edge's carriers at 300 K", "program": "Our DFT code and BoltzTraP2 26.3.1"}, "notes": ["A carrier's mass is the harmonic mean over directions.", "The distance to the next band is the least at one k-point, among the states within 0.1 eV of the edge.", "Real 4f levels, which are left out, can lie within the gap, and then take the place of a band edge.", "The remaining notes are on the crystal's structure and ground state.", "Tb and Ho are calculated as trivalent, with their 4f electrons held in the core, so those moments and levels are left out. Their PAW files are pslibrary's, regenerated with an added f projector that was set by agreement with VASP.", "Tb's filled 4f level can really lie above the anions' bands, and narrow the gap greatly.", "The gap in r²SCAN is usually too narrow, unless a real 4f level lies inside it."], "caution": "Some of these results are doubtful; see the notes after them.", "structure": {"cell": {"a": 6.879, "b": 8.975, "c": 4.732, "beta": 101.71}, "sites": [["Tb", "2a", 0, 0, 0], ["Ho", "2a", 0, 0.3877, 0], ["Si", "4c", 0.2183, 0.6961, 0.4133], ["O", "2b", 0, 0.7039, 0.5], ["O", "4c", 0.12, 0.1952, 0.2852], ["O", "4c", 0.2322, 0.5459, 0.2242], ["O", "4c", 0.2406, 0.8439, 0.2215]], "relaxed_in": "r²SCAN", "starting_structure": "a calculated one from the Alexandria database"}, "values": {"electron_mass_mₑ": 0.53, "electron_masses_by_direction_mₑ": {"at 19° from [10−1]": 0.49, "at 3° from [101]": 0.54, "along b": 0.57}, "electron_density_of_states_mass_mₑ": 0.52, "effective_density_of_conduction_states_at_300_K_per_cm3": 9.5e+18, "conduction_bottom_at": "Γ", "distance_to_the_next_conduction_band_eV": 1.04, "hole_mass_mₑ": 3.1, "hole_masses_by_direction_mₑ": {"at 3° from [10−1]": 1.8, "along b": 4.9, "at 19° from [101]": 4.9}, "hole_density_of_states_mass_mₑ": 4.1, "effective_density_of_valence_states_at_300_K_per_cm3": 2.1e+20, "valence_top_at": "Γ", "distance_to_the_next_valence_band_eV": 0.08}, "ground_state": {"method": "r²SCAN", "program": "our DFT code", "energy_above_hull_meV_per_atom": 2, "magnetic_order_without_4f_moments": "none"}, "notes_on_the_results": {"on_the_method": {"known_error": "We have no test on bands as narrow as its holes', whose masses depend strongly on the functional, and whose real carriers often hop as small polarons."}}, "run_times": {"this_property": ["Our DFT code, r²SCAN single point with band energies (11 atoms, 75 k-points, bands at 109 k-points): 20 s on 4 vCPUs (Intel Xeon).", "Our DFT code, r²SCAN single point with band energies, 4 runs (11 atoms, 75 k-points): from 11 s to 16 s (both of those: bands at 320 k-points) on 16 vCPUs (Intel Xeon), summing to 51 s.", "BoltzTraP2, band interpolation and Boltzmann transport (11 atoms, 4 bands, 548 irreducible k-points): 10 s on 4 vCPUs (AMD EPYC).", "Together these used 16 vCPU-minutes."]}}